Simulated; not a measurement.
{"formula": "C14H17N3O4S", "space_group": "P-1", "property": "refractive index and optical absorption", "method": {"name": "r²SCAN+rVV10 by independent particles, moved to HSE06's gap, without excitons, local fields, phonons or spin–orbit coupling", "program": "dft", "known_error": "In our tests on three crystals of molecules or rare-gas atoms the refractive index was 6 to 9% too high, partly because their relaxed cells are denser than the measured ones."}, "notes": ["Local fields, which are strong in a molecule or a molecular ion, would lower the index most along its bonds, and can halve the birefringence, though they hardly changed a carbonate's.", "The onsets rest on HSE06's gap, which is too narrow in such crystals, and leave out excitons, which lower a real edge and so take back much of that error, or reverse it. In our two tests, that gap lay 0.3 and 0.4 eV above the measured edge of absorption.", "Coordinates of k are in the reciprocal axes of the conventional cell.", "The remaining notes are on the crystal's structure and ground state.", "In a crystal of molecules, the gap in r²SCAN+rVV10 was typically 35 to 45% narrower than by G₀W₀ in our tests."], "structure": {"cell": {"a": 8.203, "b": 8.661, "c": 11.997, "alpha": 100.14, "beta": 106.6, "gamma": 112.6}, "sites": [["C", "2i", 0.0737, 0.2118, 0.1322], ["C", "2i", 0.0871, 0.9502, 0.391], ["C", "2i", 0.0835, 0.1353, 0.2244], ["C", "2i", 0.082, 0.3707, 0.9489], ["C", "2i", 0.0818, 0.7732, 0.066], ["C", "2i", 0.0933, 0.4468, 0.8497], ["C", "2i", 0.0821, 0.0087, 0.7885], ["C", "2i", 0.0934, 0.8516, 0.9731], ["C", "2i", 0.241, 0.4507, 0.0671], ["C", "2i", 0.239, 0.5519, 0.4086], ["C", "2i", 0.2548, 0.0729, 0.8912], ["C", "2i", 0.2592, 0.9969, 0.9825], ["C", "2i", 0.2802, 0.5463, 0.8398], ["C", "2i", 0.3881, 0.9425, 0.6521], ["H", "2i", 0.0437, 0.5124, 0.6457], ["H", "2i", 0.0519, 0.8555, 0.4398], ["H", "2i", 0.1445, 0.0843, 0.4528], ["H", "2i", 0.1925, 0.9411, 0.3549], ["H", "2i", 0.2181, 0.1866, 0.3014], ["H", "2i", 0.2057, 0.8306, 0.1518], ["H", "2i", 0.2915, 0.4646, 0.7645], ["H", "2i", 0.2372, 0.8576, 0.6327], ["H", "2i", 0.2922, 0.6683, 0.8206], ["H", "2i", 0.4006, 0.5793, 0.923], ["H", "2i", 0.3801, 0.1848, 0.897], ["H", "2i", 0.3791, 0.6508, 0.3043], ["H", "2i", 0.3882, 0.0487, 0.0646], ["H", "2i", 0.4026, 0.9542, 0.5654], ["H", "2i", 0.43, 0.073, 0.7122], ["H", "2i", 0.5113, 0.6142, 0.4293], ["H", "2i", 0.453, 0.7523, 0.668], ["O", "2i", 0.0892, 0.0977, 0.7071], ["O", "2i", 0.2355, 0.3534, 0.147], ["O", "2i", 0.38, 0.5956, 0.1065], ["O", "2i", 0.4906, 0.1226, 0.2859], ["N", "2i", 0.0718, 0.532, 0.3302], ["N", "2i", 0.0705, 0.5878, 0.231], ["N", "2i", 0.3957, 0.6312, 0.387], ["S", "2i", 0.2423, 0.4754, 0.5303]], "relaxed_in": "r²SCAN+rVV10", "starting_structure": "a measured one from the Crystallography Open Database"}, "values": {"refractive_index_at_long_wavelengths": 1.88, "electronic_permittivity": 3.61, "refractive_index_at_589_nm": 2.04, "refractive_index_at_589_nm_by_polarisation": {"at 44° from b": 1.6, "at 44° from a": 1.96, "at 33° from c": 2.55}, "birefringence_at_long_wavelengths": 0.633, "birefringence_at_589_nm": 0.953, "abbe_number": 4.6, "onset_of_direct_absorption_at_1_per_μm_eV": 2.89, "onset_above_band_gap_eV": 0.08, "onset_of_direct_absorption_at_10_per_μm_eV": 2.89, "direct_absorption_at_589_nm_per_μm": 0, "efficiency_of_an_ideal_solar_cell_0.5_μm_thick_by_direct_absorption_percent": 5.7}, "ground_state": {"method": "r²SCAN+rVV10", "program": "dft", "energy_above_hull_meV_per_atom": 229, "magnetic_order": "none"}, "notes_on_the_results": {"notes": ["Every transition is moved up by 0.65 eV, which makes the least direct gap 2.89 eV, as in HSE06. The band gap in HSE06 is 2.82 eV, and without phonons nothing is absorbed between the two.", "The transition across r²SCAN+rVV10's least direct gap, at a point near k = (0.3, 0.2, −0.37), is allowed: its Kane energy 2|p|²/m is 1.25 eV, as a mean over polarisations.", "Some polarisation reaches 1 per μm at 2.89 eV, and at 3.90 eV all of them do, a spread of 1.00 eV. The first polarisation lies at 39° from c and the last at 40° from b, 81° apart.", "Up to 10 eV, the mean ε₂, smoothed by 0.1 eV, has 5 peaks, of which the lowest in energy and the most prominent are 6.1 at 2.9 eV, 3.0 at 3.4 eV, 2.7 at 4.2 eV and 2.2 at 5.8 eV.", "The mean indices, the absorption, its onsets and the efficiency are from n and k averaged over the three principal polarisations, whose permittivities are the eigenvalues of the complex tensor. The electronic permittivity is the mean of those eigenvalues in the static limit, and so needn't be the mean index squared.", "Sunlight (AM1.5G) offers 3.0 mA/cm² above the band gap of 2.82 eV, of which a film 500 nm thick on a mirror, with no reflection at its front, absorbs 2.5 by direct transitions. With only the radiative loss of a perfect absorber with that gap, a film's efficiency would be 5.7%.", "The remaining notes are on the crystal's structure and ground state.", "Its volume ends 9% smaller than in the measured structure from which it began. The calculation leaves out thermal and zero-point expansion."]}, "run_times": {"this_property": ["HSE06 single point with band energies (78 atoms, 12 k-points, bands at 7 k-points): 51 s on 32 vCPUs (Intel Xeon).", "r²SCAN+rVV10 single point with independent-particle optics (78 atoms, 24 k-points, 297 bands, k·p interpolation between the k-points): 1.9 min on 16 vCPUs (Intel Xeon).", "r²SCAN+rVV10 single point with independent-particle optics (78 atoms, 24 k-points, 1 k-point for the optics, 99 empty bands): 82 s on 16 vCPUs (Intel Xeon).", "Together these used 80 vCPU-minutes."]}}